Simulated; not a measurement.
{"formula": "Na2ScPuS4", "space_group": "P2/m", "property": "magnetic ordering temperature, exchange couplings and magnons", "method": {"name": "r²SCAN fit to collinear orders' energies, with a classical Monte Carlo", "program": "The DFT code and UppASD 6.0.2", "known_error": "Our tests had too few crystals with such spins to give its error."}, "notes": ["These values belong to the calculated collinear order, which may well not be the real one, and another order would have others.", "The couplings are from the energies of collinear orders, with the relaxed crystal held. 16 runs were made, in cells of up to 32 atoms. The k-meshes have 30 to 60 points.", "The Curie–Weiss temperature is much rougher than an ordering temperature, and can have the wrong sign where couplings compete.", "With the same couplings, quantum spins S would have mean-field and Curie–Weiss temperatures (S + 1)/S times as large as these classical ones.", "The remaining notes are on the crystal's structure and ground state.", "A partly filled 5f shell has several states in r²SCAN, and a calculation can end in one that is up to 0.1 eV per atom above the lowest, with another gap and another ranking of the magnetic orders.", "r²SCAN puts the filled 5f levels of plutonium too high and the empty ones too low, so the real gap may be much wider than r²SCAN's.", "With spin–orbit coupling a gap in r²SCAN is usually too narrow, so it needn't be nearer the real one than the gap without.", "r²SCAN can choose the wrong magnetic order, or give one to a crystal that really has none."], "caution": "Some of these results are doubtful; see the notes after them.", "structure": {"cell": {"a": 6.84, "b": 3.914, "c": 6.952, "beta": 108.86}, "sites": [["Na", "1a", 0, 0, 0], ["Na", "1e", 0.5, 0.5, 0], ["Sc", "1f", 0, 0.5, 0.5], ["Pu", "1g", 0.5, 0, 0.5], ["S", "2m", 0.2253, 0, 0.7199], ["S", "2n", 0.2395, 0.5, 0.2727]], "relaxed_in": "r²SCAN", "starting_structure": "a calculated one from the Alexandria database"}, "values": {"neel_temperature_K": null}, "ground_state": {"method": "r²SCAN", "program": "dft", "energy_above_hull_meV_per_atom": 22, "magnetic_order": "antiferromagnetic"}, "notes_on_the_results": {"notes": ["Because of the f moments of Pu, none of the figures below is given as a value.", "They are fitted to E = −Σ J e·e over pairs of unit vectors, so a positive J favours parallel spins. There are 5 couplings, out to 7.9 Å, which take in those of longer bonds. Of the couplings, 1 is too small to tell from none, and taken as none. The fit misses the energies by 0.07 meV per spin, where those energies span 18 meV per spin. The spins are Pu 5.0 μB, by the orders' net moments. Spin–orbit coupling is left out, and the functional describes the f moments of Pu badly, so what follows may be far from the truth. One of the orders lies 6.8 meV per spin below the calculated order.", "The chief couplings in meV, each with the first atom's number of such neighbours and how their spins lie: Pu–Pu −5.50 (2 at 3.91 Å, opposed), −0.07 (2 at 6.84 Å, opposed), −6.22 (2 at 7.83 Å, parallel), +0.11 (4 at 7.88 Å, parallel).", "All of one atom's couplings add up to: Pu −0.89 meV. In such a sum each counts as positive where it favours this order. In the model, parallel spins lie 11 meV per spin above this order, with the structure held.", "Cooled in UppASD, the model ends in a spiral or canted state, 7.4 meV per spin below this order. In that state the Pu–Pu pairs at 3.91 Å that are opposed in this order have a mean cosine of −0.22, and the Pu–Pu pairs at 7.83 Å that are parallel in this order have a mean cosine of −0.90.", "In a classical Monte Carlo (UppASD) the cooled state orders at 8.3 K, against 54 K in mean field. That state isn't the collinear order that was calculated. Its couplings of over a twentieth of the strongest join the spins only into chains. The Monte Carlo's figure then rests on what little holds the order together, and on the shape of the sample that was simulated, so it isn't given as a value. Whether and where the real crystal orders would also depend on quantum fluctuations and on the anisotropy, which is left out. The Curie–Weiss temperature is −90 K for these classical spins.", "The remaining notes are on the crystal's structure and ground state.", "The ground state's moments on plutonium are the spins alone, without the orbital moments that spin–orbit coupling brings. The real moments on plutonium, and their order, may be quite different, or they may vanish."]}, "run_times": {"this_property": ["r²SCAN single point, 16 runs (spin-polarised): from 16 s (16 atoms, 60 k-points) to 3.9 min (32 atoms, 36 k-points) on 16 vCPUs, summing to 16 min.", "UppASD, classical Heisenberg Monte Carlo temperature scan with the model's ground state (2 spins and 10 couplings per cell, supercells of some thousands of spins): 23 s on 16 vCPUs (Intel Xeon).", "Together these used 4.4 vCPU-hours."]}}